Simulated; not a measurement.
{"material": "amorphous SiO₂/largely crystalline HfO₂ with an oxide layer of 50% Ce and 50% Nb", "family": "dipole layers between amorphous silica and largely crystalline hafnia", "design": {"dopant": "Nb", "codopant": "Ce", "share": 50}, "added_cations_1e14_per_cm2": {"Ce": 3.63, "Nb": 3.63}, "method": "Learned potentials made this structure. NEP89 quenched the two films, and PET-MAD relaxed them, and then, with every mass set to 25 u, melted the middle of the stack at 5000 K, held it at 3200 K for 4.5 ps, cooled it to 1400 K in 9 ps and then to 100 K, and relaxed it. r²SCAN at 500 eV (PAW, Γ point, dipole correction) then relaxed it for up to 12 steps, towards 0.12 eV/Å. Atoms tagged 0 stayed where the potentials put them, and those tagged 2 moved as one body. The undoped stacks' and crystalline oxides' values were calculated beforehand in the DFT code, with the same PAW files. A threshold shift is the vacuum step of a blank, which is the same stack with a layer of HfO₂, less this stack's.", "check_against_measurements": "This method missed its check: for six elements, differences between mean shifts were 0.32 V off, where 0.25 was allowed and predicting no change gives 0.44. That supports a large change's direction, and not its size. The other quantities are unchecked. No measured shift was compared for Ce. No measured shift was compared for Nb.", "limits": "There is no silicon channel, gate metal or fixed charge, and the layer was put at the interface by hand. The potentials have no explicit long-range electrostatics. PET-MAD's energies favour large dipoles more than r²SCAN's do, so it probably exaggerates differences between layers. The slab's free faces can set its gap. The melt's height is fixed by an assumed volume for each oxide, which the added thickness mostly repeats.", "note": "This is one small glass. Its step scatters from glass to glass by 0.6 to 1.2 V, depending on the layer, so only the mean of many is a prediction. A state's shares are as the DFT code divides it among the atoms, and another division would give other shares.", "zero_of_the_shifts": "The blank only adds HfO₂ to HfO₂, which should shift nothing, yet its vacuum step lies 0.26 ± 0.05 V from that of the stack with no layer, for an unknown cause. So the zero of these shifts is unsure by about that much, and those from the blank were mostly more negative than the measured ones.", "threshold_shift_of_all_cells_V": {"mean": -0.477, "standard_error": 0.052, "cells": 123, "mean_from_the_stack_with_no_layer": -0.204}, "left_out_of_the_mean_because": "the gap was under 0.2 eV", "r2SCAN": {"vacuum_step_hafnia_less_silica_eV": -2.89, "slab_gap_eV": 0.026, "highest_filled_state_shares": {"O": 0.95, "Si": 0.05, "Hf": 0.0, "Ce": 0.0, "Nb": 0.0}, "lowest_empty_state_shares": {"O": 0.04, "Si": 0.0, "Hf": 0.0, "Ce": 0.95, "Nb": 0.0}, "threshold_shift_V": 1.21, "largest_force_left_eV_per_angstrom": 0.1, "dopants": {"Ce": {"effective_coordination_number": 4.89, "oxygen_bond_angstrom": 2.236, "share_of_its_oxygens_on_Si": 0.28, "share_of_its_oxygens_on_Hf": 0.5}, "Nb": {"effective_coordination_number": 4.55, "oxygen_bond_angstrom": 1.908, "share_of_its_oxygens_on_Si": 0.29, "share_of_its_oxygens_on_Hf": 0.35}}, "Si_O_Si_bridges": 43, "oxygens_on_one_Si": 10, "O_O_bonds": 0}, "structure_from_the_learned_potentials": {"cell_angstrom": [10.5, 10.5, 30.0], "elements": "O O Si O O Si O Si Si O O O Si O O O O O O O O O O Si O O O O O Si Si O Si Si O O O O Si O O O O Si Si O Si Si Si O O Si Si O Si O O O Si O O O Si O Si O O Si O O O Si O O Hf O O O Hf O Hf O O O O O O Hf O O Hf O O O O O Hf O Hf O Hf O Hf O Hf Hf O Hf Hf Hf O Hf O O Hf O O Hf O Hf O Hf O O O O O O O O Hf Hf O Hf O O O O Hf O Hf O O O Ce Nb Ce O O O O O Nb O O O Nb O O Ce O O O O Nb Ce O O O O", "tags": "10111001000001111011110001100110010111100010001010000010110100100001101012122121121112211211112112221122221222212121212211221221111211122221121211111111111111111111111111", "positions_angstrom": [[3.322, 8.154, 12.388], [4.267, 9.809, 8.885], [2.094, 1.507, 14.437], [9.135, 5.876, 13.119], [2.043, 1.835, 12.848], [1.011, 0.326, 6.837], [6.202, 9.382, 6.964], [8.868, 0.738, 11.727], [4.406, 6.244, 7.306], [1.91, 1.123, 5.736], [3.037, 5.492, 7.697], [6.726, 3.792, 5.276], [10.164, 8.204, 6.725], [1.219, 6.434, 9.879], [10.364, 1.292, 11.435], [1.274, 9.855, 12.376], [7.692, 1.849, 11.558], [7.624, 4.59, 7.695], [2.133, 8.756, 10.211], [0.352, 9.257, 18.889], [8.637, 0.425, 13.329], [2.4, 0.789, 10.446], [8.337, 10.475, 7.955], [10.288, 6.881, 9.266], [7.386, 8.302, 9.003], [2.066, 4.004, 9.51], [8.66, 9.873, 10.86], [5.408, 3.419, 7.558], [9.9, 5.67, 8.26], [1.856, 8.48, 11.785], [6.556, 7.905, 13.086], [10.489, 1.35, 7.543], [3.357, 1.663, 6.263], [1.901, 5.168, 10.612], [8.288, 2.269, 6.623], [0.8, 4.73, 11.748], [3.273, 5.659, 11.401], [0.04, 7.72, 15.094], [8.121, 8.392, 10.462], [9.252, 4.658, 5.773], [2.946, 2.609, 7.544], [0.332, 9.541, 6.112], [6.329, 1.958, 15.048], [2.288, 4.052, 7.872], [7.985, 3.82, 6.304], [8.599, 2.178, 9.259], [7.128, 2.19, 10.04], [4.647, 9.438, 7.344], [2.736, 10.055, 9.414], [0.233, 6.815, 6.09], [1.908, 10.267, 8.062], [6.268, 4.406, 8.548], [8.918, 1.454, 7.861], [4.84, 5.424, 5.94], [0.206, 5.809, 12.788], [10.433, 8.205, 8.339], [0.93, 7.272, 12.438], [6.566, 3.762, 9.988], [7.622, 9.087, 7.618], [9.318, 7.279, 10.458], [4.16, 0.255, 6.49], [5.475, 5.844, 8.515], [1.399, 0.86, 11.727], [4.175, 7.852, 7.096], [10.364, 5.351, 6.728], [8.543, 8.26, 6.565], [1.026, 4.237, 6.871], [3.843, 6.629, 12.593], [3.257, 6.186, 14.047], [4.233, 2.712, 5.346], [6.098, 1.154, 9.495], [5.255, 3.833, 5.962], [10.118, 0.863, 17.285], [6.654, 0.75, 24.663], [7.074, 2.548, 20.627], [6.657, 4.25, 24.673], [1.402, 0.748, 24.664], [8.255, 0.811, 20.908], [2.698, 9.491, 24.295], [3.368, 9.778, 19.968], [6.748, 6.016, 20.529], [9.424, 2.498, 22.904], [4.545, 8.302, 17.333], [0.237, 4.217, 21.144], [8.018, 4.358, 20.508], [9.095, 7.75, 24.716], [6.702, 5.997, 22.712], [4.167, 4.122, 19.498], [5.065, 5.977, 19.216], [6.698, 9.5, 22.706], [1.381, 5.804, 20.52], [0.616, 0.752, 20.808], [0.24, 7.696, 21.038], [5.486, 7.75, 21.064], [6.703, 2.507, 22.71], [2.265, 4.696, 18.833], [8.862, 4.366, 18.539], [1.45, 5.994, 22.712], [2.7, 2.494, 24.297], [6.654, 7.751, 24.665], [7.124, 9.619, 20.684], [5.562, 4.244, 21.092], [7.95, 9.497, 24.29], [4.17, 9.493, 22.904], [0.036, 0.748, 23.19], [7.951, 2.496, 24.294], [5.626, 9.73, 15.51], [7.951, 5.997, 24.297], [2.699, 5.992, 24.299], [0.036, 7.747, 23.191], [3.844, 7.744, 24.722], [4.583, 0.768, 19.152], [3.848, 4.242, 24.724], [7.272, 3.981, 17.116], [5.284, 7.744, 23.194], [2.06, 6.061, 16.648], [4.173, 5.995, 22.911], [9.645, 0.892, 19.206], [1.402, 7.744, 24.667], [0.039, 4.248, 23.194], [2.852, 4.343, 21.079], [1.517, 9.273, 20.513], [9.095, 0.745, 24.715], [9.422, 9.498, 22.898], [5.801, 9.429, 19.163], [3.843, 0.739, 24.717], [1.453, 2.504, 22.71], [3.452, 0.651, 14.777], [8.033, 7.761, 20.71], [5.634, 0.786, 20.988], [4.338, 7.915, 19.343], [5.29, 4.247, 23.198], [4.341, 3.522, 17.193], [1.526, 2.737, 20.598], [3.213, 2.167, 19.655], [4.175, 2.497, 22.91], [1.449, 9.495, 22.708], [9.098, 4.245, 24.717], [5.284, 0.745, 23.192], [8.321, 9.688, 18.934], [9.369, 7.668, 19.162], [1.406, 4.247, 24.672], [0.319, 2.769, 18.938], [9.423, 5.997, 22.908], [8.936, 6.205, 15.249], [7.033, 0.314, 14.358], [1.429, 3.863, 17.031], [7.816, 6.182, 18.74], [8.101, 10.232, 15.757], [9.854, 4.634, 16.736], [0.832, 0.571, 14.842], [8.902, 7.905, 17.098], [3.793, 9.816, 16.117], [6.238, 9.537, 13.161], [3.265, 0.311, 17.529], [2.321, 8.723, 15.633], [5.957, 2.703, 16.896], [7.266, 7.802, 11.662], [5.406, 6.774, 12.874], [6.878, 8.99, 17.156], [2.069, 2.846, 15.336], [10.354, 5.894, 19.116], [7.321, 7.52, 14.49], [5.906, 0.874, 17.508], [1.842, 6.86, 15.096], [10.478, 9.732, 16.179], [0.718, 5.42, 14.322], [2.534, 7.424, 20.013], [5.688, 2.692, 19.117], [8.298, 2.382, 18.932]]}, "structure_after_r2SCAN": {"cell_angstrom": [10.5, 10.5, 30.0], "elements": "O O Si O O Si O Si Si O O O Si O O O O O O O O O O Si O O O O O Si Si O Si Si O O O O Si O O O O Si Si O Si Si Si O O Si Si O Si O O O Si O O O Si O Si O O Si O O O Si O O Hf O O O Hf O Hf O O O O O O Hf O O Hf O O O O O Hf O Hf O Hf O Hf O Hf Hf O Hf Hf Hf O Hf O O Hf O O Hf O Hf O Hf O O O O O O O O Hf Hf O Hf O O O O Hf O Hf O O O Ce Nb Ce O O O O O Nb O O O Nb O O Ce O O O O Nb Ce O O O O", "tags": "10111001000001111011110001100110010111100010001010000010110100100001101012122121121112211211112112221122221222212121212211221221111211122221121211111111111111111111111111", "positions_angstrom": [[3.286, 7.956, 12.381], [4.267, 9.809, 8.885], [1.92, 1.149, 14.593], [9.052, 5.731, 13.059], [1.952, 1.543, 13.021], [1.011, 0.326, 6.837], [6.202, 9.382, 6.964], [8.748, 0.669, 11.831], [4.406, 6.244, 7.306], [1.91, 1.123, 5.736], [3.037, 5.492, 7.697], [6.726, 3.792, 5.276], [10.164, 8.204, 6.725], [1.199, 6.398, 9.917], [10.281, 1.141, 11.594], [1.202, 9.638, 12.371], [7.696, 1.865, 11.571], [7.624, 4.59, 7.695], [2.17, 8.67, 10.199], [0.174, 8.859, 19.001], [8.385, 0.367, 13.42], [2.31, 0.685, 10.514], [8.337, 10.475, 7.955], [10.288, 6.881, 9.266], [7.386, 8.302, 9.003], [2.015, 3.946, 9.483], [8.507, 9.814, 10.969], [5.408, 3.419, 7.558], [9.9, 5.67, 8.26], [1.832, 8.302, 11.75], [6.497, 7.65, 13.059], [10.489, 1.35, 7.543], [3.357, 1.663, 6.263], [1.826, 5.071, 10.599], [8.288, 2.269, 6.623], [0.688, 4.596, 11.675], [3.197, 5.468, 11.424], [-0.064, 7.422, 15.18], [8.064, 8.332, 10.484], [9.252, 4.658, 5.773], [2.946, 2.609, 7.544], [0.332, 9.541, 6.112], [6.156, 1.6, 15.242], [2.288, 4.052, 7.872], [7.985, 3.82, 6.304], [8.599, 2.178, 9.259], [7.153, 2.213, 10.059], [4.647, 9.438, 7.344], [2.72, 10.01, 9.423], [0.233, 6.815, 6.09], [1.908, 10.267, 8.062], [6.268, 4.406, 8.548], [8.918, 1.454, 7.861], [4.84, 5.424, 5.94], [0.123, 5.659, 12.741], [10.433, 8.205, 8.339], [0.905, 7.099, 12.466], [6.571, 3.766, 9.99], [7.622, 9.087, 7.618], [9.331, 7.297, 10.469], [4.16, 0.255, 6.49], [5.475, 5.844, 8.515], [1.318, 0.67, 11.808], [4.175, 7.852, 7.096], [10.364, 5.351, 6.728], [8.543, 8.26, 6.565], [1.026, 4.237, 6.871], [3.779, 6.429, 12.603], [3.198, 5.983, 14.068], [4.233, 2.712, 5.346], [6.096, 1.184, 9.529], [5.255, 3.833, 5.962], [9.847, 0.487, 17.42], [6.43, 0.361, 24.806], [6.842, 2.173, 20.758], [6.433, 3.86, 24.816], [1.179, 0.359, 24.807], [8.031, 0.445, 21.035], [2.474, 9.101, 24.438], [3.157, 9.389, 20.154], [6.527, 5.652, 20.672], [9.2, 2.109, 23.047], [4.362, 7.944, 17.492], [0.022, 3.823, 21.28], [7.776, 3.997, 20.614], [8.871, 7.361, 24.859], [6.478, 5.607, 22.854], [3.951, 3.748, 19.634], [4.856, 5.605, 19.368], [6.475, 9.11, 22.849], [1.153, 5.417, 20.64], [0.385, 0.356, 20.955], [0.005, 7.308, 21.164], [5.262, 7.376, 21.214], [6.479, 2.117, 22.852], [2.087, 4.421, 18.949], [8.59, 4.031, 18.626], [1.227, 5.605, 22.854], [2.477, 2.104, 24.44], [6.431, 7.362, 24.808], [6.906, 9.239, 20.827], [5.332, 3.841, 21.227], [7.726, 9.107, 24.433], [3.947, 9.103, 23.047], [-0.187, 0.358, 23.333], [7.727, 2.107, 24.437], [5.479, 9.313, 15.614], [7.727, 5.608, 24.44], [2.475, 5.602, 24.442], [-0.188, 7.358, 23.334], [3.62, 7.355, 24.865], [4.322, 0.372, 19.299], [3.625, 3.853, 24.866], [7.0, 3.619, 17.291], [5.061, 7.355, 23.337], [1.888, 5.646, 16.649], [3.949, 5.605, 23.054], [9.425, 0.538, 19.344], [1.178, 7.354, 24.81], [-0.184, 3.858, 23.337], [2.62, 3.954, 21.197], [1.297, 8.875, 20.651], [8.871, 0.355, 24.858], [9.198, 9.109, 23.041], [5.605, 9.046, 19.308], [3.619, 0.35, 24.86], [1.229, 2.114, 22.853], [3.301, 0.351, 14.988], [7.814, 7.38, 20.866], [5.408, 0.412, 21.128], [4.123, 7.542, 19.495], [5.066, 3.857, 23.341], [4.093, 3.164, 17.322], [1.308, 2.331, 20.76], [2.988, 1.812, 19.777], [3.952, 2.107, 23.053], [1.225, 9.106, 22.851], [8.875, 3.856, 24.86], [5.061, 0.355, 23.335], [8.132, 9.29, 19.086], [9.157, 7.292, 19.31], [1.182, 3.857, 24.815], [0.149, 2.368, 19.079], [9.199, 5.608, 23.05], [8.846, 5.922, 15.202], [6.888, -0.013, 14.504], [1.194, 3.513, 17.205], [7.579, 5.86, 18.869], [7.977, 9.812, 15.842], [9.639, 4.266, 16.853], [0.682, 0.171, 14.97], [8.734, 7.52, 17.206], [3.656, 9.494, 16.295], [6.14, 9.256, 13.242], [2.942, -0.124, 17.726], [2.231, 8.373, 15.738], [5.695, 2.332, 17.042], [7.186, 7.631, 11.62], [5.351, 6.519, 12.848], [6.712, 8.586, 17.268], [1.814, 2.482, 15.513], [10.126, 5.507, 19.233], [7.257, 7.214, 14.458], [5.508, 0.448, 17.58], [1.754, 6.539, 15.137], [10.348, 9.35, 16.367], [0.606, 5.185, 14.264], [2.321, 7.047, 20.183], [5.472, 2.283, 19.227], [8.089, 2.024, 19.068]]}, "run_times": ["melt and quench of 2 cells with the learned potential PET-MAD, 64 runs (170 atoms): 2,594 to 6,460 s each on 4 vCPUs (AMD EPYC, Intel Xeon).", "r²SCAN relaxation, 128 runs (170 atoms): 470 to 13,228 s each on 16 vCPUs (AMD EPYC, Intel Xeon).", "HSE06 single point, 4 runs (170 atoms): 803 to 1,091 s each on 16 vCPUs (AMD EPYC)."]}